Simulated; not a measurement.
{"formula": "KLiSrCl4", "space_group": "P2_1/m", "property": "orbital make-up of the electronic states", "method": {"name": "r²SCAN+rVV10, with Löwdin's projections of the states", "program": "our DFT code", "known_error": "In our tests on 61 crystals, our DFT code and VASP agreed within 0.05 eV on a centre and 1 point on a share nine times in ten, but another choice of orbitals often changes a share by 10 to 60% of itself, and typically moves a centre by 0.1 eV, or by 0.3 for an early metal's d and 0.7 for a metal's p."}, "notes": ["Our DFT code projects the states on free atoms' orbitals, made orthogonal by Löwdin's method, and our own script averages over energy, so counts and shares are approximate.", "A shell's centre is the mean energy of the middle 80% of its filled states, over all its element's atoms, and its marks are the means around their 10% and 90% points. Its count includes its share of the bonds, so a formally empty shell has one too.", "Energies are from the valence-band top, and states are counted down to −17 eV. A shell may have gaps between its marks, so its centre is a mean and needn't be a level. Weight in a distant band can pull a mark far out, and the centre too.", "The shares of the highest filled and the lowest empty state are means over any states that are degenerate with them. Those within 0.3 eV can differ, since a flatter band nearby can outweigh that state.", "The empty d shell of Sr is projected on for the shares, and not for the counts.", "The d shell of Sr is wide enough to take in part of the neighbours' states, so its weight in the filled states can be too high.", "The remaining notes are on the crystal's structure and ground state.", "The gap of a halide in r²SCAN+rVV10 is typically 25 to 35% too narrow, by our tests."], "caution": "Some of these results are doubtful; see the notes after them.", "structure": {"cell": {"a": 6.746, "b": 6.72, "c": 8.462, "beta": 108.54}, "sites": [["K", "2e", 0.2402, 0.25, 0.4373], ["Li", "2e", 0.7271, 0.25, 0.8051], ["Sr", "2e", 0.2717, 0.25, 0.9436], ["Cl", "2e", 0.9277, 0.25, 0.6353], ["Cl", "2e", 0.9291, 0.25, 0.0819], ["Cl", "4f", 0.5087, 0.4959, 0.2309]], "relaxed_in": "r²SCAN+rVV10", "starting_structure": "a calculated one from the Alexandria database"}, "values": {"filled_shells": {"K 3p": {"electrons_per_atom": 6.0, "centre_eV": -11.37, "lower_mark_eV": -11.4, "upper_mark_eV": -11.3}, "Cl 3p": {"electrons_per_atom": 5.8, "centre_eV": -1.21, "lower_mark_eV": -2.1, "upper_mark_eV": -0.5}}, "shares_within_0.3_eV_of_the_valence_band_top_percent": {"Cl 3p": 98, "Sr 4d": 1, "the rest": 1}, "shares_within_0.3_eV_of_the_conduction_band_bottom_percent": {"Sr 4d": 37, "Cl 3p": 3, "the rest": 61}, "shares_of_the_highest_filled_state_percent": {"Cl 3p": 99, "Sr 4d": 1, "the rest": 1}, "shares_of_the_lowest_empty_state_percent": {"Sr 4d": 9, "Cl 3p": 1, "the rest": 90}}, "ground_state": {"method": "r²SCAN+rVV10", "program": "our DFT code", "energy_above_hull_meV_per_atom": 46, "magnetic_order": "none"}, "notes_on_the_results": {"notes": ["The highest energy at which K 3p holds most of the states is −11.30 eV, and the next band begins 8.55 eV above that.", "The rest of the states lies in shells that aren't named, such as most elements' outer s, or in no orbital, as between the atoms. At the conduction-band bottom it is so large that the named shells are a poor description. Most metals' empty p shells aren't projected on, so their neighbours' counts and shares take in part of that weight."]}, "run_times": {"this_property": ["Our DFT code, r²SCAN+rVV10 single point with density of states, 2 runs (14 atoms, 48 k-points, 567-point k-mesh for the density of states): 35 to 65 s each on 16 vCPUs (Intel Xeon).", "Of these, the runs added for the analysis of the shells (methods run: r²SCAN+rVV10) used 17 vCPU-minutes.", "Of these, the runs added for the analysis of the band edges (methods run: r²SCAN+rVV10) used 9.3 vCPU-minutes.", "A calculation may also rest on runs that weren't added for it."]}}